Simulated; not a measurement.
{"formula": "MgSiP2", "space_group": "Pna2_1", "property": "point defect", "of": {"defect": "Mg vacancy"}, "method": {"name": "r²SCAN supercell at one k-point, searched from several starting structures in PBEsol, corrected for its size, and set against HSE06's band edges", "program": "VASP 6.6.1, with our DFT code for the band edges and the permittivity, and pydefect 0.10.1 for the correction"}, "notes": ["Charges from +2 to −2 were calculated, in a supercell of 64 atoms whose images lie 12.2 Å apart. There, at one mean-value k-point, away from Γ, VASP relaxed 31 defect structures with PBEsol, and then, with r²SCAN, the best at each charge that the defect held. A relaxation stops, often at its first step in the second functional, once it is predicted to gain under 4 meV more in the first or 8 meV in the second, and that gain is counted. One that runs out of steps may have up to 50 meV left. The size correction (after Kumagai and Oba) uses a static permittivity of 9.7 to 10.4 by axis.", "At a charge of 0 or above, the vacancy's holes can bond the anions around it in many ways. So further starting structures brought those anions together, or moved one towards the empty site. The most promising new structures, if any, were also relaxed in r²SCAN, and count where it finds them clearly lower. A still lower one isn't ruled out.", "The remaining notes are on the crystal's structure and ground state.", "The gap in r²SCAN is typically 20 to 30% too narrow, by our tests."], "caution": "Some of these results are doubtful; see the notes after them.", "structure": {"cell": {"a": 6.574, "b": 8.04, "c": 6.349}, "sites": [["Mg", "4a", 0.0881, 0.1205, 0], ["Si", "4a", 0.0694, 0.626, 0.0038], ["P", "4a", 0.0524, 0.6072, 0.3593], ["P", "4a", 0.1029, 0.1458, 0.3997]], "relaxed_in": "r²SCAN", "starting_structure": "a calculated one from the Alexandria database"}, "values": {"host_band_gap_eV": 2.54, "stable_charges": [2, -1, -2], "further_charges_may_be_stable": true, "transition_levels": [{"charges": "+2/-1", "above_valence_band_eV": null, "below_conduction_band_eV": null}, {"charges": "-1/-2", "above_valence_band_eV": 1.16, "below_conduction_band_eV": 1.38}], "formation_energy_with_fermi_level_at_valence_band_top_eV": {"+2": 1.62, "+1": 2.39, "-1": 3.42, "-2": 4.58}, "formation_energy_with_fermi_level_in_mid_gap_eV": 2.04, "growth_for_these_energies": {"favours_the_defect": "most", "chemical_potentials_from_elements_at_0_K_eV": {"Mg": -1.62}, "in_equilibrium_with": ["solid SiP₂ from the Materials Project"]}, "opposite_growth": {"chemical_potentials_from_elements_at_0_K_eV": {"Mg": -1.01}, "in_equilibrium_with": ["elemental Si", "solid Mg₃P₂ from the Materials Project"], "adds_to_formation_energy_eV": 0.61}, "unpaired_electrons": {"+2": 0, "-1": 1, "-2": 0}, "capture_of_a_carrier": {"charge_before": -1, "captures": "electron", "zero_phonon_line_eV": 1.38, "relaxation_energy_eV": 0.24, "mean_phonon_energy_meV": 42, "huang_rhys_factor": 5.7, "classical_barrier_to_nonradiative_capture_eV": 1.36, "emission_peak_if_radiative_eV": 1.14, "emission_width_at_300_K_eV": 0.29}}, "ground_state": {"method": "r²SCAN", "program": "our DFT code", "energy_above_hull_meV_per_atom": 0, "magnetic_order": "none"}, "notes_on_the_results": {"notes": ["Aligned by the mean electrostatic potential, HSE06's valence-band top lies 0.31 eV below r²SCAN's, and its conduction-band bottom 0.10 eV above r²SCAN's, whose gap is 2.13 eV with the supercell's settings. Unless it is said below, a deep level stays put while those edges move, so its depth changes by that edge's shift.", "It isn't clear whether one of its orbitals shifts with a band edge from r²SCAN to HSE06, which leaves its donor level and its acceptor level unsettled.", "At a charge of −2, its 4 nearest P (at first 2.53 to 2.56 Å away) move about 0.15 Å inwards. At a charge of −1, with one unpaired electron and 56% of the atoms' spin on one P, its 4 nearest P (at first 2.53 to 2.56 Å away) move about 0.1 Å inwards. At a charge of +2, one P atom nearby moves 2.7 Å, into the empty site, and then has 3 P at 2.27 to 2.32 Å.", "At a charge of −1 the defect can capture an electron from the conduction-band bottom, which frees 1.38 eV. The atoms then move, by 1.8 amu^½ Å in mass-weighted distance, and give 0.24 eV to phonons, so the emission peaks at 1.14 eV. Of that relaxation, 0.04 eV is the correction for the cell's size, mostly for the ions' polarisation beyond it. The motion and its forces are only those within the cell. By the forces that set off that motion, the phonons' mean energy is 42 meV, and so the Huang–Rhys factor is 5.7. That makes the band 0.24 eV wide at half its height in the cold, and 0.29 eV at 300 K. The two states' parabolas cross 1.4 eV up, which is the classical barrier to capture without light. Any error in HSE06's gap passes into these energies. Stiff modes rule the phonons' mean energy, so the Huang–Rhys factor is a lower bound. In our tests in GaN, this method's emission peaks were 0.15 to 0.9 eV too low.", "With the Fermi level at the valence-band top, Si on Mg's site and a distant vacancy of Si together cost 1.8 eV less, so there this vacancy may turn into such a pair.", "These numbers aren't settled, and are only for information. With the Fermi level at the valence-band top, the formation energy came out at 3.01 eV at a charge of 0. Counted from the valence-band top, the runs put the level (+2/−1) at 0.60 eV.", "With the Fermi level less than 0.25 eV below the conduction-band bottom its energy is below zero, so it would form until it had pushed the Fermi level back.", "At a charge of +2 it has in effect become P on Mg's site beside a vacancy of P. No barrier to that change was calculated, so a plain vacancy may persist, with other levels. Only the nearest neighbours are listed, so longer bonds may be left out. HSE06 often makes so wide a gap too narrow, by a few tenths of an eV or, in the widest, by over 2 eV, so levels may lie further from one edge or both than is given, and one just inside the true gap may be missed. The edges' error also passes into the formation energies of charged states, and of those with a shallow or localised carrier.", "Another form of this crystal is 2 meV per atom lower, so this one may be unstable to a distortion that this supercell can't hold."], "on_the_method": {"known_error": "This sort of defect wasn't checked systematically, but donors' levels deeper than 0.1 eV were 0.4 eV from measured ones on average, and anion vacancies' 0.6 eV; formation energies were 0.5 eV off for Schottky and Frenkel pairs, nearly all in halides, and a like calculation of neutral oxygen vacancies was 0.8 eV off."}}, "run_times": {"this_property": ["Our DFT code, r²SCAN single point (16 atoms, 36 k-points): 12 s on 4 vCPUs (AMD EPYC).", "Our DFT code, HSE06 single point with band energies (16 atoms, 36 k-points, bands at 6 k-points): 2.0 min on 16 vCPUs (AMD EPYC).", "Our DFT code, r²SCAN single point with band energies (16 atoms, 64 k-points, bands at 4 k-points): 15 s on 4 vCPUs (AMD EPYC).", "Our DFT code, r²SCAN DFPT Γ-point phonons, permittivity and Born charges with their ground state (16 atoms, 48 k-points, 180-point k-mesh for the density and further k-points of its own for the field's response): 90 s on 16 vCPUs (AMD EPYC).", "pydefect, finite-size charge corrections, 32 runs: 2 to 3 s each on 4 vCPUs, summing to 67 s.", "Its runs, timed or not, include those on the perfect crystal, and any on an element, but not those behind its hull of competing phases."]}}